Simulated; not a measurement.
{"material": "amorphous SiO₂", "defect": "Se in place of Si", "method": "These results are calculated by density functional theory, in the hybrid HSE06 unless a key names another functional. The film is modelled by 6 periodic cells, with no surface, which were chosen from 12 for a low energy, a wide gap and few dangling bonds. First the learned potential PET-MAD-S 1.6 quenched them from the melt at about 80 K/ps, with springs to keep hot anions from pairing. r²SCAN then aged each by keeping whichever of over 100 local disturbances lowered it, and r²SCAN+rVV10 relaxed it to zero stress. Plain r²SCAN then relaxed its atoms once more. Each site is a random Si atom of a cell. The film only relaxes about the defect, and isn't melted or annealed with it, so an impurity that was there during growth may be bonded otherwise. Our plane-wave PAW DFT code relaxed each charge at fixed volume and spin, first in r²SCAN (500 eV) from distorted starts and from the neighbouring charges' structures, and then in HSE06 (450 eV) from the best of those, at the k-point (¼, ¼, ¼), with Γ too for the band edges. Spin–orbit coupling and zero-point motion are left out. Charged cells have Kumagai and Oba's correction, and vertical levels that of Gake et al., both in our own code, with the film's dielectric constants from perturbation theory in r²SCAN, at Γ in one to three of its cells.", "known_error": "In our tests, mostly on vacancies, H and main-group guests in oxides and nitrides, a site's thermodynamic level in HSE06 moved by 0.05 eV in VASP at the same structures (root mean square), by 0.2 in a cell four times as large, and by 0.2 with 60% more starts, which moved a mean of six sites by 0.1. Most hardly moved, and a few by 1 eV or more. Those starts moved HSE06's vertical levels by 0.4 eV, and formation energies in both HSE06 and r²SCAN by 0.2, apart from two sites in Si₃N₄. Where we compared them, HSE06's gaps of such cells lay from about 1.5 eV under measured ones (SiO₂ and AlN) to about 1 over (Nb₂O₅), so whether a level near an edge is in a real film's gap isn't settled.", "check_against_measurements": "In HSE06, eleven vertical levels in amorphous oxides were 0.9 eV from measured absorption, photoemission and detrapping energies (root mean square), which misses our bar of 0.6, though an absorption also has the attraction that these leave out. The error in a change was 1.2 eV, against 2.1 for predicting none. HSE06's thermodynamic levels in two silicate glasses failed against redox potentials in melts: under 80% of pairs were in order, and changes were worse than predicting none. A melt compensates each charge and these cells don't, and the errors follow the defect's charge, by about 1 eV for each unit.", "warnings": ["Some of these results are doubtful; see the notes after them."], "definitions": "A level is the Fermi level at which two relaxed charges are equal in energy, whatever barrier lies between them. A vertical level keeps the atoms of its first charge, and has no attraction between electron and hole. Each method's edges are its own highest filled and lowest empty levels of the same cell with nothing added. They can be tail states, and they and the film's own traps can lie on the miscoordinated atoms that a fast quench leaves. U is the level at which a charge gains an electron less that at which it loses one. It is given only at sites where every carrier is on or beside the defect, and the spin on the Se changes in both steps with no bond between anions made or broken, so its mean needn't be the difference of the mean levels. A carrier counts as spread if under about half of it lies in a sphere of 15 atoms' volume. So small a cell can't hold a shallow, hydrogen-like state. A state with no unpaired electron is spin-restricted. Each method has its own state of each charge, which is the lowest that it found, except that one with a spread carrier has to be 0.7 eV lower to count, and one with a carrier trapped elsewhere 0.5 eV. Charges that weren't tried can be lower, as the film itself can trap further carriers. A bond is any contact within 0.45 Å of the covalent radii's sum that no third atom bridges at over 80°. Formation energies have the Fermi level at the method's own valence edge, and exchange atoms with trigonal Se and Si. They leave out what the glass itself gained, where undoing the defect shows a gain. If the Se held all the change, its formal valence would be the charge plus 4. An atom's spin or share is that in its Voronoi cell.", "charges_tried": ["+2", "+1", "0", "−1"], "site": "6 of 6", "place_angstrom": [1.46, 2.62, 6.36], "bonds_of_the_Si_that_was_there_in_r2scan": "O at 1.60, O at 1.61, O at 1.63, O at 1.63 Å", "the_host_cells_atoms_by_number_of_bonds_in_r2scan": {"O": {"2": 72}, "Si": {"4": 36}}, "structure_before_relaxing_made_from_the_r2scan_host": {"lattice_angstrom": [[11.895, -0.315, -0.535], [-0.315, 11.763, -0.245], [-0.535, -0.245, 11.568]], "positions_angstrom": {"O1": [7.01, 2.31, 7.44], "O2": [3.79, 7.68, 5.48], "O3": [6.27, 6.72, 5.61], "O4": [5.13, 6.77, 0.76], "O5": [3.93, 9.84, 2.13], "O6": [6.2, 2.15, 0.77], "O7": [4.77, 0.91, 2.58], "O8": [8.99, 0.63, 6.83], "O9": [10.83, 5.07, 5.82], "O10": [11.4, 1.51, 8.77], "O11": [4.18, 3.23, 3.4], "O12": [0.66, 2.2, 5.0], "O13": [10.05, 10.08, 6.47], "O14": [0.04, 6.63, 8.41], "O15": [2.13, 10.5, 0.28], "O16": [8.41, 5.44, 6.81], "O17": [2.08, 1.24, 6.97], "O18": [3.14, 10.77, 6.29], "O19": [2.69, 3.73, 0.5], "O20": [10.22, 3.77, 8.01], "O21": [8.09, 3.7, -0.16], "O22": [11.34, 9.87, 0.41], "O23": [8.19, 1.07, -0.55], "O24": [7.39, 6.51, 1.95], "O25": [7.14, 1.1, 5.07], "O26": [2.71, 5.65, 10.67], "O27": [1.07, 5.8, 0.58], "O28": [11.13, 7.71, 5.82], "O29": [10.66, 0.18, 4.89], "O30": [2.34, 1.82, 2.39], "O31": [4.39, 5.68, 4.0], "O32": [10.57, 6.44, 10.13], "O33": [2.72, 7.92, 7.86], "O34": [10.15, 0.17, 10.63], "O35": [3.76, 1.35, 0.21], "O36": [8.92, 3.07, 5.81], "O37": [5.31, 3.92, 5.64], "O38": [3.78, 5.61, 7.1], "O39": [8.96, 4.37, 2.26], "O40": [5.44, 11.28, 0.52], "O41": [9.53, -0.34, 1.28], "O42": [0.64, 4.11, 9.96], "O43": [2.88, 8.02, 0.55], "O44": [6.59, 4.36, 3.34], "O45": [10.07, 8.13, 8.19], "O46": [5.7, 10.63, 5.77], "O47": [10.46, 4.79, 0.2], "O48": [4.04, 7.93, 10.1], "O49": [5.84, 2.22, 9.77], "O50": [2.49, 10.02, 9.41], "O51": [0.55, 3.34, 7.46], "O52": [8.44, 6.0, 4.28], "O53": [2.68, 3.6, 5.96], "O54": [6.37, 9.0, 1.28], "O55": [4.45, 3.1, 7.88], "O56": [3.46, 1.0, 4.77], "O57": [0.42, 8.62, 10.13], "O58": [10.0, 2.28, 0.91], "O59": [5.52, 7.82, 3.32], "O60": [1.1, 1.72, 0.12], "O61": [11.25, 7.17, 1.14], "O62": [8.12, 10.59, 4.76], "O63": [6.15, 10.86, 3.13], "O64": [8.51, 7.96, 6.07], "O65": [1.36, 9.08, 2.39], "O66": [5.13, 0.51, 7.88], "O67": [4.7, 9.65, 8.07], "O68": [0.16, 11.23, 9.79], "O69": [-0.16, 0.5, 3.05], "O70": [0.94, 11.39, 4.85], "O71": [10.65, 9.41, 2.6], "O72": [1.41, 6.48, 6.14], "Si73": [6.69, 2.12, 11.11], "Si74": [2.58, 0.16, 5.86], "Si75": [11.22, 7.31, 8.96], "Si76": [-0.22, 8.99, 2.05], "Si77": [2.59, 9.38, 1.37], "Si78": [11.45, 6.03, 0.0], "Si79": [4.05, 4.07, 6.67], "Si80": [5.48, 10.26, 1.8], "Si81": [9.93, 8.48, 6.62], "Si82": [5.12, 0.99, 1.01], "Si83": [1.14, 10.05, 10.3], "Si84": [6.65, 11.24, 4.6], "Si85": [9.39, 3.79, 0.82], "Si86": [8.01, 1.81, 6.27], "Si87": [10.57, 10.74, 1.59], "Si88": [7.88, 6.53, 5.71], "Si89": [9.61, 0.86, 0.18], "Si90": [4.62, 10.83, 6.95], "Si91": [1.51, 4.69, 11.2], "Si92": [9.32, 11.23, 5.64], "Si93": [5.01, 7.03, 4.63], "Si94": [6.11, 7.49, 1.82], "Si95": [2.91, 6.91, 6.63], "Si96": [7.85, 5.31, 2.94], "Si97": [2.47, 2.16, 0.8], "Si98": [-0.25, 3.35, 8.85], "Si99": [0.13, 0.71, 4.62], "Si100": [9.59, 4.33, 6.61], "Si101": [5.17, 4.27, 4.07], "Si102": [5.61, 2.02, 8.21], "Si103": [-0.3, 0.79, 10.53], "Si104": [3.52, 8.88, 8.88], "Si105": [3.64, 1.73, 3.36], "Si106": [3.45, 6.96, 11.27], "Si107": [-0.07, 6.61, 6.78], "Se108": [1.46, 2.62, 6.36]}}, "gap_in_hse06_ev": 7.48, "gap_in_r2scan_ev": 6.37, "levels": [{"charges": "+2/+1", "above_valence_edge_in_hse06_ev": 0.73, "below_conduction_edge_in_hse06_ev": 6.75, "above_valence_edge_in_r2scan_ev": -0.34}, {"charges": "+1/0", "above_valence_edge_in_hse06_ev": 1.47, "below_conduction_edge_in_hse06_ev": 6.01, "above_valence_edge_in_r2scan_ev": 0.67}, {"charges": "0/−1", "above_valence_edge_in_hse06_ev": 5.74, "below_conduction_edge_in_hse06_ev": 1.75, "above_valence_edge_in_r2scan_ev": 4.74}], "vertical_levels": [{"from_charge": "+2", "to_charge": "+1", "above_valence_edge_in_hse06_ev": 3.84, "below_conduction_edge_in_hse06_ev": 3.65}, {"from_charge": "+1", "to_charge": "+2", "above_valence_edge_in_hse06_ev": -1.35, "below_conduction_edge_in_hse06_ev": 8.83, "notes_on_hse06": ["Here it lies within the valence band."]}, {"from_charge": "+1", "to_charge": "0", "above_valence_edge_in_hse06_ev": 3.02, "below_conduction_edge_in_hse06_ev": 4.46}, {"from_charge": "0", "to_charge": "+1", "above_valence_edge_in_hse06_ev": 0.22, "below_conduction_edge_in_hse06_ev": 7.27}, {"from_charge": "0", "to_charge": "−1", "above_valence_edge_in_hse06_ev": 7.75, "below_conduction_edge_in_hse06_ev": -0.26, "notes_on_hse06": ["Here it lies within the conduction band."]}, {"from_charge": "−1", "to_charge": "0", "above_valence_edge_in_hse06_ev": 3.44, "below_conduction_edge_in_hse06_ev": 4.04}], "u_by_charge_in_hse06_ev": {"+1": 0.74, "0": 4.26}, "states_in_hse06": [{"charge": "+2", "unpaired_electrons": 0, "lowest_of_the_charges_tried_at_fermi_levels": "below 0.73 eV", "formation_energy_in_r2scan_ev": 7.91, "correction_included_in_hse06_ev": 1.85, "bonds_of_the_added_Se": "O at 1.61, O at 1.62, O at 1.65, O at 1.66 Å", "other_minima": [{"uncorrected_energy_over_this_in_hse06_ev": 1.53, "unpaired_electrons": 2, "carriers": "some trapped elsewhere in the film"}], "unpaired_electrons_tried_in_either_method": [0, 2], "starts": {"HSE06": 2, "r²SCAN": 13}, "largest_force_ev_per_angstrom": 0.019, "relaxed_positions_of_atoms_that_moved_over_0.15_angstrom": {"O29": [10.76, 0.22, 5.14], "Si74": [2.66, 0.07, 5.75], "Si99": [0.06, 0.56, 4.65]}}, {"charge": "+1", "unpaired_electrons": 1, "carriers": "on or beside the defect", "lowest_of_the_charges_tried_at_fermi_levels": "above 0.73 eV and below 1.47 eV", "formation_energy_in_r2scan_ev": 7.57, "correction_included_in_hse06_ev": 0.5, "bonds_of_the_added_Se": "O at 1.67, O at 1.71, O at 1.79, O at 1.83 Å", "atoms_with_most_spin": [{"atom": "O12", "spin": 0.32, "from_the_added_atom_angstrom": 1.8, "bonds": "Si at 1.69, Se at 1.83 Å"}, {"atom": "O51", "spin": 0.32, "from_the_added_atom_angstrom": 1.8, "bonds": "Si at 1.68, Se at 1.79 Å"}, {"atom": "Se108", "spin": 0.25}], "unpaired_electrons_tried_in_either_method": [1], "starts": {"HSE06": 1, "r²SCAN": 12}, "largest_force_ev_per_angstrom": 0.01, "relaxed_positions_of_atoms_that_moved_over_0.15_angstrom": {"O7": [4.87, 1.03, 2.6], "O11": [4.06, 3.31, 3.33], "O12": [0.75, 2.15, 4.67], "O17": [1.94, 1.27, 6.9], "O23": [8.21, 1.15, -0.71], "O27": [1.1, 5.84, 0.8], "O29": [10.79, 0.19, 5.01], "O41": [9.45, -0.36, 1.13], "O42": [0.49, 4.18, 10.25], "O49": [5.82, 2.38, 9.72], "O51": [1.07, 3.55, 7.91], "O53": [2.56, 3.58, 5.83], "O55": [4.35, 2.99, 7.78], "O69": [-0.29, 0.43, 2.99], "Si87": [10.45, 10.68, 1.48], "Si91": [1.51, 4.72, 11.39], "Si98": [-0.18, 3.41, 9.03], "Si99": [0.11, 0.6, 4.52], "Se108": [1.22, 2.72, 6.34]}}, {"charge": "0", "unpaired_electrons": 0, "carriers": "on or beside the defect", "lowest_of_the_charges_tried_at_fermi_levels": "above 1.47 eV and below 5.74 eV", "formation_energy_in_r2scan_ev": 8.24, "bonds_of_the_added_Se": "O at 1.72, O at 1.75, O at 1.86, O at 1.91 Å", "unpaired_electrons_tried_in_either_method": [0, 2], "starts": {"HSE06": 1, "r²SCAN": 18}, "largest_force_ev_per_angstrom": 0.013, "relaxed_positions_of_atoms_that_moved_over_0.15_angstrom": {"O7": [4.91, 1.08, 2.61], "O11": [4.04, 3.32, 3.33], "O12": [0.86, 2.05, 4.56], "O17": [1.84, 1.31, 6.86], "O18": [3.11, 10.97, 6.36], "O20": [10.41, 3.74, 7.93], "O22": [11.22, 9.73, 0.32], "O23": [8.25, 1.15, -0.74], "O27": [1.14, 5.86, 0.84], "O30": [2.4, 1.67, 2.33], "O37": [5.14, 3.87, 5.59], "O41": [9.44, -0.39, 1.12], "O42": [0.43, 4.19, 10.34], "O49": [5.86, 2.41, 9.72], "O51": [1.2, 3.53, 8.01], "O53": [2.52, 3.57, 5.83], "O55": [4.35, 2.97, 7.79], "O66": [5.23, 0.49, 8.02], "O69": [-0.25, 0.36, 2.9], "O70": [1.02, 11.31, 4.71], "Si79": [3.91, 3.99, 6.64], "Si87": [10.44, 10.64, 1.45], "Si91": [1.51, 4.72, 11.41], "Si98": [-0.07, 3.44, 9.02], "Si99": [0.18, 0.6, 4.43], "Se108": [1.07, 2.78, 6.31]}}, {"charge": "−1", "unpaired_electrons": 1, "carriers": "on or beside the defect", "lowest_of_the_charges_tried_at_fermi_levels": "above 5.74 eV", "formation_energy_in_r2scan_ev": 12.98, "correction_included_in_hse06_ev": 0.33, "bonds_of_the_added_Se": "O at 1.79, O at 1.91, O at 1.93, O at 2.20 Å", "atoms_with_most_spin": [{"atom": "Se108", "spin": 0.61}, {"atom": "O53", "spin": 0.19, "from_the_added_atom_angstrom": 2.2, "bonds": "Si at 1.57, Se at 2.20 Å"}], "other_minima": [{"uncorrected_energy_over_this_in_hse06_ev": 0.07, "unpaired_electrons": 1}], "unpaired_electrons_tried_in_either_method": [1], "starts": {"HSE06": 2, "r²SCAN": 13}, "largest_force_ev_per_angstrom": 0.046, "relaxed_positions_of_atoms_that_moved_over_0.15_angstrom": {"O8": [9.11, 0.65, 6.71], "O11": [4.4, 3.18, 3.33], "O12": [0.59, 2.05, 4.49], "O17": [1.71, 1.45, 6.79], "O18": [2.98, 11.1, 6.47], "O22": [11.18, 9.59, 0.28], "O27": [1.15, 5.87, 0.79], "O29": [10.6, -0.05, 4.63], "O41": [9.45, -0.45, 1.14], "O42": [0.39, 4.22, 10.31], "O46": [5.51, 10.74, 5.74], "O47": [10.57, 4.63, 0.17], "O49": [5.9, 2.39, 9.76], "O51": [1.04, 3.65, 7.93], "O53": [2.83, 3.56, 5.65], "O61": [11.15, 6.99, 1.24], "O62": [7.99, 10.53, 4.86], "O66": [5.23, 0.52, 8.04], "O69": [-0.16, 0.22, 2.8], "O71": [10.51, 9.28, 2.51], "Si74": [2.42, 0.35, 5.81], "Si76": [-0.32, 8.83, 2.02], "Si87": [10.45, 10.54, 1.42], "Si90": [4.51, 10.95, 6.99], "Si98": [-0.14, 3.46, 8.98], "Si99": [0.09, 0.54, 4.37], "Se108": [0.81, 2.88, 6.2]}}], "notes_on_the_results": {"warnings": ["HSE06 often shares a hole between two O in silica, as at five of our six sites of Al there, where spin resonance finds it on one."]}}